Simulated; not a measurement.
{"formula": "Y8GeTe4S3", "space_group": "R-3m", "property": "Bader charges", "method": {"name": "r²SCAN+rVV10, with Bader's analysis of the density", "program": "our DFT code", "known_error": "In our tests on over 100 crystals, our DFT code's and VASP's mean charges of an element differed by 0.01 e in the median, and by about 0.3 e at most, in perchlorates, where our DFT code's match a calculation with all the electrons."}, "notes": ["A Bader charge is not an oxidation state: in a salt it's usually smaller, and in an alloy it also counts how the atoms share the space.", "Our own script averages the atoms' charges, and gives any maximum of the density on a bond between two like atoms of a non-metal or metalloid to those atoms.", "Electrons between the atoms, as in an electride, count as an atom's unless the density has a maximum there.", "The values leave out spin–orbit coupling."], "values": {"mean_charges_e": {"Y": 1.68, "Ge": -2.27, "Te": -1.44, "S": -1.8}, "mean_basin_volumes_Å3": {"Y": 16.4, "Ge": 33.8, "Te": 39.2, "S": 28.3}}, "structure": {"cell": {"a": 8.19, "c": 20.983}, "sites": [["Y", "6c", 0, 0, 0.265], ["Y", "18h", 0.1657, 0.8343, 0.5965], ["Ge", "3a", 0, 0, 0], ["Te", "3b", 0, 0, 0.5], ["Te", "9d", 0.5, 0, 0.5], ["S", "9e", 0.5, 0, 0]], "relaxed_in": "r²SCAN+rVV10", "starting_structure": "a calculated one from the Alexandria database"}, "ground_state": {"method": "r²SCAN+rVV10", "program": "our DFT code", "energy_above_hull_meV_per_atom": 24, "magnetic_order": "none"}, "run_times": {"this_property": ["Our DFT code, r²SCAN+rVV10 single point with Bader charges (16 atoms, 8×8×8 k-mesh): 39 s on 16 vCPUs (Intel Xeon)."]}}